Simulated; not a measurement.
{"formula": "SnO2", "space_group": "Pbcn", "property": "thermal expansion", "method": {"name": "the quasi-harmonic approximation to first order (Grüneisen's relation), by finite displacements in r²SCAN", "program": "The DFT code for the forces and stresses, with our own scripts for the phonons and their sums", "known_error": "In our test of r²SCAN on 31 insulators without moments, mostly simple and all bonded in three dimensions, the mean coefficient near 300 K was typically 9% from the measured one, and nine in ten were within 20%, while the seven whose axes were compared, all uniaxial, were typically 1 × 10⁻⁶/K off along an axis and 4 at worst, which a crystal that expands more may exceed."}, "notes": ["The phonons are frozen waves at 4 special wavevectors, in supercells of up to 72 atoms, with the crystal pulled and pushed by up to 0.8%.", "The modes and the stiffness are kept as at 0 K, so above 300 K a real crystal's coefficient usually rises further than these do.", "The full quasi-harmonic approximation, which lets the crystal soften as it swells and here, as a simplification, takes each frequency as a straight line in the strain, tends to overshoot in insulators.", "In our test, a finer set of wavevectors typically moved the Grüneisen parameter of a group of modes by under 0.1, but by up to 0.4, and its mean frequency by up to 6%.", "The listed modes are at the volume of 0 K, and their Grüneisen parameters are for pressure from all sides. A single mode's is less sure than a group's, above all at a low frequency.", "Left out are defects, melting and other changes of phase, and any anharmonicity beyond the modes' shift with strain.", "A mean coefficient is over the directions, and at one temperature unless a range is named. The bulk moduli are Reuss's bound. Those at 0 and 300 K are the static lattice's at those temperatures' volumes, so they have only the softening that comes from swelling. The modes are grouped by frequency, and their Grüneisen parameters are weighted by heat capacity. Those, the thermal pressures and any compliances are at the volume of 0 K with zero-point motion, and the mean coefficient is the thermal pressure over three times the modulus there.", "Wavevectors q are in the reciprocal axes of the conventional cell.", "The values leave out spin–orbit coupling.", "The remaining notes are on the crystal's structure and ground state.", "A real form can lie above another if it is made at high pressure or temperature. DFT can also misrank two forms, as r²SCAN puts rutile above anatase, and hcp Co above bcc.", "The gap of an oxide of Zn, Cd, In or tetravalent Sn in r²SCAN is often half the real one."], "values": {"mean_linear_expansion_at_300_K_1e-6_per_K": 4.0, "expansion_by_axis_at_300_K_1e-6_per_K": {"a": 5.6, "b": 2.7, "c": 3.7}, "thermal_pressure_by_axis_at_300_K_MPa_per_K": {"a": 2.3, "b": 2.1, "c": 2.4}, "compliances_at_0_K_per_TPa": {"S11": 7.26, "S22": 5.24, "S33": 3.83, "S12": -3.02, "S13": -1.9, "S23": -0.61}, "mean_linear_expansion_by_temperature_1e-6_per_K": {"100 K": 1.0, "200 K": 2.7, "300 K": 4.0, "400 K": 4.7, "500 K": 5.2, "700 K": 5.6, "1000 K": 5.8, "1300 K": 5.9}, "mean_linear_expansion_from_300_to_1000_K_1e-6_per_K": 5.3, "fully_quasi_harmonic_expansion_at_300_K_1e-6_per_K": 4.1, "mean_gruneisen_parameter_at_300_K": 0.9, "mean_frequency_by_third_of_the_modes_cm-1": {"lowest": 168, "middle": 361, "highest": 619}, "gruneisen_parameter_by_third_of_the_modes": {"lowest": 0.5, "middle": 1.0, "highest": 1.5}, "part_of_mean_expansion_by_third_of_the_modes_1e-6_per_K": {"lowest": 1.0, "middle": 1.5, "highest": 1.6}, "thermal_pressure_at_300_K_MPa_per_K": 2.3, "zero_point_swelling_percent_of_volume": 0.62, "volume_at_300_K_Å3_per_atom": 12.1, "density_at_300_K_g_per_cm3": 6.89, "static_bulk_modulus_GPa": 194, "bulk_modulus_at_0_K_GPa": 190, "bulk_modulus_at_300_K_GPa": 189, "heat_capacity_at_constant_pressure_at_300_K_J_per_K_mol_atoms": 18.6, "specific_heat_at_300_K_J_per_g_K": 0.37, "calculated_wavevectors": [{"at": "q = (0, 0, 1/2)", "percent_of_zone": 25.0, "modes_as_cm-1_and_gruneisen_parameter": [[38, 0.6], [38, 0.6], [43, 0.7], [43, 0.7], [73, 1.0], [73, 1.0], [101, 0.3], [101, 0.3], [113, 0.6], [113, 0.6], [129, 0.2], [129, 0.2], [136, 0.2], [136, 0.2], [157, 1.1], [157, 1.1], [161, 1.0], [161, 1.0], [164, -0.6], [164, -0.6], [180, 0.82], [180, 0.82], [183, 0.79], [183, 0.79], [191, -0.39], [191, -0.39], [203, 0.65], [203, 0.65], [230, 0.66], [230, 0.66], [240, -0.21], [240, -0.21], [241, 0.28], [241, 0.28], [253, 0.65], [253, 0.65], [258, 0.75], [258, 0.75], [259, 0.24], [259, 0.24], [262, 0.32], [262, 0.32], [269, 1.04], [269, 1.04], [278, 0.7], [278, 0.7], [296, 0.64], [296, 0.64], [298, 0.49], [298, 0.49], [299, 1.16], [299, 1.16], [317, 1.25], [317, 1.25], [318, 1.3], [318, 1.3], [352, 0.77], [352, 0.77], [387, 0.75], [387, 0.75], [460, 1.6], [460, 1.6], [461, 1.46], [461, 1.46], [474, 1.8], [474, 1.8], [488, 1.37], [488, 1.37], [492, 1.59], [492, 1.59], [500, 1.67], [500, 1.67], [510, 1.36], [510, 1.36], [529, 1.3], [529, 1.3], [531, 1.55], [531, 1.55], [541, 1.3], [541, 1.3], [549, 1.42], [549, 1.42], [557, 1.26], [557, 1.26], [593, 2.05], [593, 2.05], [607, 1.77], [607, 1.77], [625, 1.6], [625, 1.6], [632, 1.52], [632, 1.52], [638, 1.5], [638, 1.5], [661, 1.62], [661, 1.62], [676, 1.4], [676, 1.4], [687, 1.63], [687, 1.63], [695, 1.36], [695, 1.36], [703, 1.62], [703, 1.62], [729, 1.54], [729, 1.54], [748, 1.5], [748, 1.5]]}, {"at": "q = (0, 1/2, 1/2)", "percent_of_zone": 25.0, "modes_as_cm-1_and_gruneisen_parameter": [[102, 0.6], [102, 0.6], [102, 0.6], [102, 0.6], [118, 0.7], [118, 0.7], [118, 0.7], [118, 0.7], [131, 0.3], [131, 0.3], [131, 0.3], [131, 0.3], [165, 0.7], [165, 0.7], [165, 0.7], [165, 0.7], [176, 0.42], [176, 0.42], [176, 0.42], [176, 0.42], [193, 1.07], [193, 1.07], [193, 1.07], [193, 1.07], [198, 1.14], [198, 1.14], [198, 1.14], [198, 1.14], [231, 0.51], [231, 0.51], [231, 0.51], [231, 0.51], [247, 0.9], [247, 0.9], [247, 0.9], [247, 0.9], [259, 0.53], [259, 0.53], [259, 0.53], [259, 0.53], [263, 0.26], [263, 0.26], [263, 0.26], [263, 0.26], [276, 0.52], [276, 0.52], [276, 0.52], [276, 0.52], [299, 1.0], [299, 1.0], [299, 1.0], [299, 1.0], [333, 0.77], [333, 0.77], [333, 0.77], [333, 0.77], [363, 0.71], [363, 0.71], [363, 0.71], [363, 0.71], [455, 1.44], [455, 1.44], [455, 1.44], [455, 1.44], [492, 1.27], [492, 1.27], [492, 1.27], [492, 1.27], [511, 1.53], [511, 1.53], [511, 1.53], [511, 1.53], [531, 1.54], [531, 1.54], [531, 1.54], [531, 1.54], [539, 1.32], [539, 1.32], [539, 1.32], [539, 1.32], [554, 1.93], [554, 1.93], [554, 1.93], [554, 1.93], [596, 1.54], [596, 1.54], [596, 1.54], [596, 1.54], [606, 1.66], [606, 1.66], [606, 1.66], [606, 1.66], [636, 1.45], [636, 1.45], [636, 1.45], [636, 1.45], [682, 1.56], [682, 1.56], [682, 1.56], [682, 1.56], [717, 1.55], [717, 1.55], [717, 1.55], [717, 1.55], [740, 1.53], [740, 1.53], [740, 1.53], [740, 1.53]]}, {"at": "q = (1/2, 0, 1/2)", "percent_of_zone": 25.0, "modes_as_cm-1_and_gruneisen_parameter": [[110, -0.3], [110, -0.3], [110, -0.3], [110, -0.3], [120, 0.4], [120, 0.4], [120, 0.4], [120, 0.4], [126, 0.4], [126, 0.4], [126, 0.4], [126, 0.4], [156, 0.5], [156, 0.5], [156, 0.5], [156, 0.5], [180, 0.76], [180, 0.76], [180, 0.76], [180, 0.76], [189, 0.93], [189, 0.93], [189, 0.93], [189, 0.93], [199, 0.97], [199, 0.97], [199, 0.97], [199, 0.97], [226, 0.01], [226, 0.01], [226, 0.01], [226, 0.01], [245, 0.1], [245, 0.1], [245, 0.1], [245, 0.1], [248, 0.73], [248, 0.73], [248, 0.73], [248, 0.73], [262, 0.74], [262, 0.74], [262, 0.74], [262, 0.74], [285, 0.86], [285, 0.86], [285, 0.86], [285, 0.86], [300, 0.75], [300, 0.75], [300, 0.75], [300, 0.75], [328, 0.92], [328, 0.92], [328, 0.92], [328, 0.92], [356, 0.86], [356, 0.86], [356, 0.86], [356, 0.86], [459, 1.39], [459, 1.39], [459, 1.39], [459, 1.39], [488, 1.52], [488, 1.52], [488, 1.52], [488, 1.52], [504, 1.49], [504, 1.49], [504, 1.49], [504, 1.49], [517, 1.45], [517, 1.45], [517, 1.45], [517, 1.45], [527, 1.4], [527, 1.4], [527, 1.4], [527, 1.4], [551, 1.26], [551, 1.26], [551, 1.26], [551, 1.26], [567, 1.94], [567, 1.94], [567, 1.94], [567, 1.94], [591, 1.67], [591, 1.67], [591, 1.67], [591, 1.67], [601, 1.68], [601, 1.68], [601, 1.68], [601, 1.68], [711, 1.51], [711, 1.51], [711, 1.51], [711, 1.51], [721, 1.53], [721, 1.53], [721, 1.53], [721, 1.53], [745, 1.52], [745, 1.52], [745, 1.52], [745, 1.52]]}, {"at": "q = (1/2, 1/2, 1/2)", "percent_of_zone": 25.0, "modes_as_cm-1_and_gruneisen_parameter": [[92, -0.3], [92, -0.3], [92, -0.3], [92, -0.3], [116, 0.2], [116, 0.2], [116, 0.2], [116, 0.2], [130, 0.3], [130, 0.3], [130, 0.3], [130, 0.3], [145, 0.7], [145, 0.7], [145, 0.7], [145, 0.7], [165, 1.1], [165, 1.1], [165, 1.1], [165, 1.1], [181, 0.93], [181, 0.93], [181, 0.93], [181, 0.93], [213, 0.43], [213, 0.43], [213, 0.43], [213, 0.43], [226, 0.4], [226, 0.4], [226, 0.4], [226, 0.4], [244, 0.2], [244, 0.2], [244, 0.2], [244, 0.2], [256, 0.39], [256, 0.39], [256, 0.39], [256, 0.39], [269, 0.45], [269, 0.45], [269, 0.45], [269, 0.45], [298, 0.82], [298, 0.82], [298, 0.82], [298, 0.82], [308, 0.98], [308, 0.98], [308, 0.98], [308, 0.98], [333, 1.01], [333, 1.01], [333, 1.01], [333, 1.01], [364, 1.16], [364, 1.16], [364, 1.16], [364, 1.16], [468, 1.5], [468, 1.5], [468, 1.5], [468, 1.5], [478, 1.56], [478, 1.56], [478, 1.56], [478, 1.56], [499, 1.76], [499, 1.76], [499, 1.76], [499, 1.76], [511, 1.39], [511, 1.39], [511, 1.39], [511, 1.39], [531, 1.33], [531, 1.33], [531, 1.33], [531, 1.33], [545, 1.22], [545, 1.22], [545, 1.22], [545, 1.22], [580, 1.89], [580, 1.89], [580, 1.89], [580, 1.89], [600, 1.75], [600, 1.75], [600, 1.75], [600, 1.75], [628, 1.45], [628, 1.45], [628, 1.45], [628, 1.45], [698, 1.62], [698, 1.62], [698, 1.62], [698, 1.62], [721, 1.51], [721, 1.51], [721, 1.51], [721, 1.51], [736, 1.47], [736, 1.47], [736, 1.47], [736, 1.47]]}]}, "measured": ["Measured on SnO2 (rutile, P42/mnm): Grüneisen parameter 0.892 (298 K, thermodynamic, from measured expansion, bulk modulus and heat capacity).", "Measured on SnO2 (P42/mnm): Grüneisen parameter 0.88.", "Measured on SnO2 (rutile, P42/mnm): bulk modulus 212.3 GPa.", "Measured on SnO2 (rutile, P42/mnm): bulk modulus 218 GPa (K' fixed at 7).", "Measured on SnO2 (P42/mnm): bulk modulus 205 GPa.", "Measured on SnO2 (tetragonal, P42/mnm): density 6950 kg/m³ (293 K).", "Measured on SnO2 (P42/mnm): density 6.95 g/cm³ (298 K).", "Measured on SnO2 (tetragonal, P42/mnm): heat capacity 52.6 J/(mol K) (298 K).", "Measured on SnO2 (cassiterite, P42/mnm): heat capacity 52.59 J/(mol K) (298 K).", "Measured on SnO2 (P42/mnm): heat capacity 52.59 J/(mol K) (298.15 K, evaluated compilation).", "Measured on SnO2 (P42/mnm): linear thermal expansion coefficient 3.76 10⁻⁶/K (293 to 973 K, mean).", "Measured on SnO2 (P42/mnm): linear thermal expansion coefficient 4 10⁻⁶/K (in the basal plane, 295 K).", "Measured on SnO2 (P42/mnm): linear thermal expansion coefficient 3.7 10⁻⁶/K (along c, 295 K).", "Measured on SnO2 (P42/mnm): linear thermal expansion coefficient 4 10⁻⁶/K (298 to 623 K).", "Measured on SnO2 (rutile, P42/mnm): linear thermal expansion coefficient 3.3 10⁻⁶/K (in the basal plane, 298 K).", "Measured on SnO2 (cassiterite, P42/mnm): linear thermal expansion coefficient 3.92 10⁻⁶/K (single crystal, along c, 313 K).", "Measured on SnO2 (tetragonal, P42/mnm): linear thermal expansion coefficient 4.19 10⁻⁶/K (298 to 1273 K).", "Measured on SnO2 (rutile, P42/mnm): linear thermal expansion coefficient 4 10⁻⁶/K (in the basal plane).", "Measured on SnO2 (cassiterite, P42/mnm): linear thermal expansion coefficient 3.9 10⁻⁶/K (along c, 313 K).", "Measured on SnO2 (P42/mnm): volume 11.92 Å³/atom (diffraction)."], "structure": {"cell": {"a": 4.721, "b": 5.758, "c": 15.903}, "sites": [["Sn", "4c", 0, 0.0297, 0.25], ["Sn", "8d", 0.0028, 0.3476, 0.084], ["O", "8d", 0.2082, 0.3745, 0.5294], ["O", "8d", 0.2128, 0.0719, 0.3622], ["O", "8d", 0.2271, 0.3035, 0.1949]], "relaxed_in": "r²SCAN", "starting_structure": "a calculated one from the Materials Project"}, "ground_state": {"method": "r²SCAN", "program": "dft", "energy_above_hull_meV_per_atom": 11, "magnetic_order": "none"}, "notes_on_the_results": {"notes": ["The wavevectors were chosen by the learned potentials PET-OMAD and PET-MAD, which give 2.9 and 4.1 × 10⁻⁶/K for the mean coefficient at 300 K, on structures that the potentials relaxed and DFT didn't. To judge by them, this set may miss the mean coefficient by 0.1 × 10⁻⁶/K, and an axis by 0.3.", "Modes with a negative Grüneisen parameter cancel 2% of what the rest adds to the mean coefficient.", "In DFT the crystal has no imaginary mode at the wavevectors that were calculated for these numbers, near the volume that zero-point motion gives it. It is stable throughout the zone in the learned potentials PET-OMAD, PET-MAD and PET-OMat, on structures that the potentials relaxed and DFT didn't.", "A separate calculation of its harmonic spectrum, by frozen waves, found no imaginary mode at its own wavevectors.", "The remaining notes are on the crystal's structure and ground state.", "The crystal lies 11 meV per atom above another structure of this formula, one from the Materials Project in space group P4_2/mnm."]}, "run_times": {"this_property": ["The learned potential PET-OMAD, relaxation, and quasi-harmonic phonons in supercells (36-atom unit cell): 4.3 min on 16 vCPUs (Intel Xeon).", "The learned potential PET-MAD, relaxation, and quasi-harmonic phonons in supercells (36-atom unit cell): 6.8 min on 16 vCPUs (AMD EPYC).", "The learned potential PET-OMat, relaxation, and quasi-harmonic phonons in supercells (36-atom unit cell): 4.3 min on 16 vCPUs (Intel Xeon).", "r²SCAN single point, 42 runs (36 atoms, 48 k-points): 20 to 45 s each on 4 vCPUs, summing to 23 min.", "r²SCAN single point, 336 runs (72 atoms): from 27 s (30 k-points) to 1.9 min (32 k-points) on 16 vCPUs, summing to 4.0 h.", "Together these used 70 vCPU-hours."]}}